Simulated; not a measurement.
{"formula": "Ba2CrO4", "space_group": "P2_1/c", "property": "relaxed structure and formation energy", "method": {"name": "r²SCAN+U (U = 1 eV on Cr)", "program": "dft", "known_error": "On oxides and halides with a U in our tests, it missed measured formation enthalpies by 0.03 eV per atom and volumes by 1% on average. Its competing phases and elements may have used any of our builds. Put on one zero, their energies agreed within 0.13 meV per atom in nine of ten, but about one magnetic run in fifty ended in another state."}, "notes": ["A learned potential took the relaxation's first steps, and DFT finished it. No distortion of lower symmetry was looked for, except any that an order of spins or orbitals brings, so the crystal may be unstable against one.", "The hull is built from a list of measured and predicted phases of these elements, in the same method. Most of those were relaxed by a learned potential and then loosely by DFT, which in a few left the potential's cell as it was.", "The energies of the metals with a U, and of O₂, F₂ and Cl₂, each have a shift that is fitted to measured formation enthalpies.", "A label such as Ba1 counts that element's sites, in the structure's order.", "The formation energy is relative to bcc Ba, Cr's fitted energy and O₂'s fitted energy.", "In our tests on oxides, the gap in r²SCAN with a U missed measured ones by 0.5 eV on average, and was about as often too wide as too narrow.", "r²SCAN+U can choose the wrong magnetic order, or give one to a crystal that really has none."], "caution": "Some of these results are doubtful; see the notes after them.", "values": {"formation_energy_eV_per_atom": -2.774, "energy_above_hull_meV_per_atom": 0, "band_gap_eV": 1.97, "gap_is_direct": false, "least_direct_gap_eV": 2.05, "density_g_per_cm3": 5.44, "volume_Å3_per_atom": 17.03, "magnetic_order": "antiferromagnetic", "kind_of_order_is_decided_in_this_method": false, "net_moment_μB_per_formula_unit": 0.0, "dimensions_of_bonding": 3, "is_polar": false, "nearest_neighbours_Å": {"Cr–O": 1.75, "Ba–O": 2.58}, "neighbours": {"Ba1": "9 O (8 at 2.68 to 2.95 and 1 at 3.54 Å) and 2 Cr at 3.36 and 3.52 Å", "Ba2": "9 O at 2.58 to 3.35 Å and 1 Cr at 3.32 Å [1 more O at 3.64 Å]", "Cr": "4 O at 1.75 to 1.80 Å [CrO₄ tetrahedron, angles 102 to 113°]", "O1": "1 Cr at 1.77 Å and 4 Ba at 2.69 to 2.96 Å", "O2 and O4": "1 Cr at 1.76 to 1.80 Å and 5 Ba at 2.68 to 3.35 Å", "O3": "1 Cr at 1.75 Å and 4 Ba (3 at 2.58 to 2.95 and 1 at 3.54 Å)"}, "shortest_distances_of_other_pairs_Å": {"Ba–Ba": 3.87}, "lowest_mixture_of_other_formulas": [{"formula": "Ba3CrO5", "space_group": "I4/mcm", "share_of_atoms": 0.593, "formation_energy_eV_per_atom": -2.796, "structure_is_from": "the Materials Project"}, {"formula": "Ba5Cr5O14", "space_group": "P-3m1", "share_of_atoms": 0.264, "formation_energy_eV_per_atom": -2.68, "structure_is_from": "the Materials Project"}, {"formula": "Ba3Cr2O8", "space_group": "C2", "share_of_atoms": 0.143, "formation_energy_eV_per_atom": -2.686, "structure_is_from": "the Materials Project"}], "energy_above_that_mixture_meV_per_atom": -25}, "measured": ["Measured on Ba2CrO4 (Pna21): volume 16.76 Å³/atom (diffraction)."], "structure": {"cell": {"a": 5.973, "b": 7.636, "c": 11.802, "beta": 117.62}, "sites": [["Ba", "4e", 0.0358, -0.0024, 0.3036], ["Ba", "4e", 0.3156, 0.6533, 0.5742], ["Cr", "4e", 0.3367, 0.2184, 0.5803], ["O", "4e", 0.1476, 0.178, 0.1403], ["O", "4e", 0.2199, 0.1848, 0.9246], ["O", "4e", 0.2993, 0.5089, 0.0758], ["O", "4e", 0.3451, 0.7169, 0.3346]], "relaxed_in": "r²SCAN+U (U = 1 eV on Cr)", "before_relaxation": {"source": "a guess, made by putting other elements into another crystal's structure, and relaxing or resizing it with learned potentials", "space_group": "P2_1/c", "cell": {"a": 6.057, "b": 7.601, "c": 11.666, "beta": 117.38}, "sites": [["Ba", "4e", 0.0275, 0.0012, 0.3029], ["Ba", "4e", 0.3115, 0.6554, 0.5747], ["Cr", "4e", 0.3432, 0.2197, 0.5827], ["O", "4e", 0.1511, 0.1737, 0.1397], ["O", "4e", 0.2438, 0.1771, 0.9283], ["O", "4e", 0.2866, 0.5068, 0.0692], ["O", "4e", 0.3386, 0.7311, 0.3217]]}}, "notes_on_the_results": {"notes": ["The lowest orders that were compared lie within 1 meV per magnetic atom of each other, so in this method the crystal would order only below about 10 K, if at all, unless other pairs of spins couple more strongly.", "Through its 9 O, Ba1 shares faces with 6 Ba, edges with 4 Ba and 3 Cr, and corners with 5 Ba and 3 Cr. Through its 9 O, Ba2 shares faces with 6 Ba and 1 Cr, edges with 2 Ba and 2 Cr, and corners with 9 Ba and 2 Cr. Through its 4 O, Cr shares a face with 1 Ba, edges with 5 Ba, and corners with 5 Ba.", "Another structure of this formula, one from the Materials Project in space group Pnma, lies 1 meV per atom above the crystal, which counts as a tie, and has nearly the same volume.", "The magnetic order is undecided, since the lowest states are too close to rank with confidence.", "The gap depends on the order: in r²SCAN+U and on the same k-points, another state, with a net moment of 1.0 μB per formula unit, has a gap that is 0.12 eV narrower.", "Occupations of the d shells' natural orbitals, out of 1 for each spin, with U = 1 eV on Cr: Cr, majority 0.97 × 2, 0.38, 0.37, 0.36 and minority 0.31 × 2, 0.30, 0.20 × 2.", "The electrons with a U may settle in several states, and this is the lowest that a search found in this cell.", "The band gap is indirect, from the zone-boundary point k = (0, 0.5, 0) to Γ. The least direct gap lies at Γ. Here k is in the reciprocal axes of the conventional cell."]}, "run_times": {"relaxation_and_ground_state": ["The learned potential PET-OMat, first guess at the structure, which DFT may not use (28 atoms): 14 s on 4 vCPUs (AMD EPYC).", "r²SCAN+U single point, 20 runs (spin-polarised): from 14 s (28 atoms, 24 k-points) to 93 s (28 atoms, 90 k-points) on 16 vCPUs (AMD EPYC), summing to 9.0 min.", "r²SCAN+U single point, 3 runs (28 atoms, light settings): from 17 s (24 k-points) to 32 s (12 k-points, spin-polarised) on 4 vCPUs (AMD EPYC), summing to 78 s.", "r²SCAN+U search for the lowest filling of the orbitals, 2 runs (28 atoms, 6 k-points, spin-polarised, light settings): 34 s to 1.7 min each on 4 vCPUs (AMD EPYC).", "r²SCAN+U relaxation (28 atoms, 24 k-points, spin-polarised, 6 steps): 30 s on 16 vCPUs (AMD EPYC).", "r²SCAN+U single point with band energies, 2 runs (28 atoms, 90 k-points, spin-polarised): 36 s (bands at 10 k-points) and 99 s (bands at 74 k-points) on 16 vCPUs (AMD EPYC).", "Together these used 3.4 vCPU-hours."]}}